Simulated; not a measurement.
{"material": "amorphous Al₅₁Hf₂₆Y₂₃ oxide", "nominal_atomic_percent": {"Al": 19.39, "Hf": 9.89, "O": 61.98, "Y": 8.75}, "how_its_cells_were_made": "The learned potential PET-MAD-S 1.6 cooled 6 melts of about 100 atoms (starting temperature 4100 to 4400 K) at 91 to 97 K/ps, with its pressure corrected to DFT's, to 45% of their starting temperature, and then to 300 K in a few ps. VASP, in r²SCAN+rVV10 without spin, then relaxed each glass's atoms and volume at 0 K. Springs kept the hot anions from pairing. So fast a quench leaves more disorder than a real glass has, and the composition may really crystallise or unmix.", "cell": "Number 1 of 6. One cell's values scatter about the glass's.", "atoms_in_the_cell": {"Al": 19, "Hf": 10, "O": 62, "Y": 9}, "structure": {"method": "A learned potential's quench, last relaxed in r²SCAN+rVV10 by our DFT code.", "cubic_cell_side_angstrom": 10.592, "positions_angstrom": {"Al": [[3.42, 7.56, 0.47], [6.95, 0.09, 2.52], [3.65, 9.48, 8.25], [9.86, 0.2, 0.6], [4.62, 0.25, 0.43], [2.94, 4.51, 2.26], [9.09, 8.3, 6.32], [4.83, 4.21, 9.55], [8.09, 4.64, 7.33], [3.5, 6.27, 4.81], [5.86, 5.61, 1.74], [1.21, 7.74, 5.94], [7.64, 9.0, 4.2], [5.88, 8.26, 1.11], [9.43, 2.93, 3.58], [2.3, 9.94, 1.6], [2.15, 4.91, 10.05], [1.35, 6.97, 2.76], [7.59, 5.55, 10.06]], "Hf": [[3.25, 6.77, 8.11], [5.31, 1.3, 7.9], [8.75, 6.1, 4.19], [2.13, 1.9, 9.61], [2.14, 1.95, 4.06], [10.25, 4.71, 0.92], [9.67, 2.41, 8.97], [0.8, 0.18, 7.28], [7.96, 9.88, 9.0], [3.84, 3.44, 6.36]], "O": [[10.55, 1.67, 4.03], [1.97, 3.32, 5.63], [5.81, 2.62, 6.38], [10.29, 6.2, 2.49], [0.8, 2.24, 7.87], [7.79, 2.44, 4.01], [9.6, 5.39, 7.81], [6.13, 4.63, 0.22], [2.87, 8.28, 9.49], [0.52, 10.08, 1.65], [0.7, 3.74, 10.02], [5.87, 0.99, 1.47], [8.66, 0.1, 2.0], [9.07, 8.17, 3.42], [0.14, 8.73, 7.07], [2.55, 5.82, 3.43], [0.29, 1.29, 10.28], [4.88, 7.91, 7.92], [8.99, 9.82, 5.34], [3.48, 2.3, 7.95], [8.61, 3.95, 10.07], [10.14, 6.87, 5.65], [1.96, 3.12, 2.54], [4.71, 4.38, 2.44], [4.52, 7.66, 4.97], [1.55, 0.25, 5.48], [3.28, 3.53, 10.25], [4.76, 10.54, 9.33], [6.94, 0.2, 7.54], [4.67, 5.09, 5.36], [2.62, 0.05, 3.21], [4.3, 9.23, 1.04], [2.22, 6.18, 6.13], [2.19, 0.05, 8.62], [4.72, 6.96, 1.59], [1.44, 5.92, 8.72], [9.85, 4.39, 4.51], [2.58, 8.53, 6.87], [8.35, 8.18, 7.92], [7.52, 5.11, 5.71], [7.59, 7.67, 5.36], [7.02, 6.8, 0.72], [1.42, 8.17, 4.21], [6.74, 10.55, 4.29], [8.62, 2.96, 7.27], [9.64, 9.24, 10.16], [1.72, 5.37, 1.12], [7.17, 5.43, 3.02], [2.08, 8.06, 1.56], [4.28, 4.91, 7.91], [6.98, 5.5, 8.39], [6.91, 9.2, 10.54], [9.25, 3.33, 1.89], [4.06, 2.39, 4.54], [9.32, 6.29, 10.54], [3.67, 5.99, 10.06], [4.29, 10.49, 6.82], [5.77, 2.62, 9.43], [9.47, 0.51, 7.84], [6.77, 8.85, 2.53], [2.92, 0.75, 0.57], [8.39, 1.12, 10.11]], "Y": [[3.59, 9.62, 5.04], [7.97, 1.2, 5.91], [0.45, 4.66, 6.37], [7.17, 2.61, 0.58], [8.74, 8.1, 1.28], [10.28, 7.28, 8.85], [6.04, 6.69, 6.56], [6.04, 3.71, 4.24], [0.05, 10.06, 3.77]]}}, "density": {"method": "The volume that VASP's r²SCAN+rVV10 gave after the learned potential's quench.", "known_error": "It was 4% from the measured density (root mean square) in 45 oxide glasses and dense films.", "g_per_cm3": 5.72}, "thermal_conductivity": {"method": "Calculated by the harmonic theory of Allen and Feldman, in r²SCAN+rVV10 without spin, by our plane-wave PAW DFT code. That relaxed the cell's atoms again at its volume, to 0.003 eV/Å, and found its force constants by perturbation theory, at 500 eV and Γ. They were interpolated to 4×4×4 wavevectors, with the long-ranged forces of the Born charges. A mode's diffusivity sums its couplings to the others by the heat flux, and we gave that sum's delta function a Gaussian's standard deviation of 1.3 meV, which is four spacings of the lower half of the modes. The modes have Bose–Einstein statistics, and the structure is frozen at every temperature. Anharmonicity, the long free paths of sound waves, any electrons' heat and a film's interfaces are left out.", "known_error": "It usually reads low, and it failed its check on films. For about 55 bulk oxide glasses at room temperature, it gave a median 0.8 of the measured value, and 0.65 to 1.1 for eight in ten. About a quarter of those were measured as diffusivities, which we multiplied by our own heat capacities. For 19 oxide and nitride films the median was 0.8 too, but that range was 0.5 to 1.6, and it predicted the changes between one laboratory's films no better than assuming none. In–Zn and In–Ga–Zn oxides read 0.45 to 0.75, and no oxide of Hf or Zr could be checked. Other temperatures are nearly unchecked, and the cold values can be much lower still, as Si₃N₄'s was at 100 K.", "at_300_k_w_per_m_k": 0.902, "along_x_y_and_z_at_300_k_w_per_m_k": [0.932, 0.892, 0.881], "by_temperature_w_per_m_k": {"100 K": 0.394, "150 K": 0.576, "200 K": 0.718, "250 K": 0.824, "300 K": 0.902, "400 K": 1.0, "500 K": 1.06, "600 K": 1.09}}, "dielectric_response": {"method": "Perturbation theory in r²SCAN+rVV10 by our DFT code, on a shifted 2×2×2 mesh, with the ions' part from the harmonic modes at Γ. One soft mode can dominate that part in a cell.", "known_error": "These weren't themselves checked against measurements. In 356 oxide cells both constants were a median 2% above those of a method in VASP, whose static constant erred by about 25% against measured oxides. That one was 1.6 to 1.8 times too high for five of nine films with much La or Zr, and only 0.4 to 0.6 of the four highest measured constants, those of Nb₂O₅, SrTa₂O₆, LaLuO₃ and a bismuth borate.", "electronic_dielectric_constant": 3.57, "static_dielectric_constant": 13.8, "mean_born_charges_e": {"Al": 2.88, "Hf": 4.6, "O": -2.17, "Y": 3.76}}, "run_times": ["r²SCAN+rVV10 relaxation, perturbation theory with a field and Allen–Feldman sums in our DFT code (100 atoms): 507 s on 16 vCPUs (AMD EPYC)."]}